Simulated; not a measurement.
{"formula": "CaPd6Sb", "space_group": "P4/mmm", "property": "electric field gradients and quadrupole couplings", "method": {"name": "r²SCAN", "program": "our DFT code", "known_error": "In our tests on 74 crystals, 83 quadrupole couplings of various elements lay typically 10% from the measured ones, and within 25% four times in five, though small ones can be far off."}, "notes": ["The gradients are for atoms at rest. Vzz is the tensor's principal value of largest size. A coupling is the size of eQVzz/h, for the isotope's tabulated quadrupole moment Q (Stone, IAEA, INDC(NDS)-0833, 2021). A site's number counts its element's sites in the structure's order.", "Spin–orbit coupling is left out, which can move the gradients at and beside Sb. In our tests it moved some heavy elements' by next to nothing, and Bi's in Bi₂Se₃ by over half."], "caution": "Some of these results are doubtful; see the notes after them.", "values": {"sites": {"Ca": {"Vzz_1e21_V_per_m2": 0.7, "asymmetry": 0.0, "isotope": "43Ca", "quadrupole_coupling_size_MHz": 0.691, "highest_NQR_line_MHz": 0.148}, "Pd1": {"Vzz_1e21_V_per_m2": -8.06, "asymmetry": 0.0, "isotope": "105Pd", "quadrupole_coupling_size_MHz": 129, "highest_NQR_line_MHz": 38.6}, "Pd2": {"Vzz_1e21_V_per_m2": -7.88, "asymmetry": 0.0, "isotope": "105Pd", "quadrupole_coupling_size_MHz": 126, "highest_NQR_line_MHz": 37.7}, "Pd3": {"Vzz_1e21_V_per_m2": -8.32, "asymmetry": 0.08, "isotope": "105Pd", "quadrupole_coupling_size_MHz": 133, "highest_NQR_line_MHz": 39.8}, "Sb": {"Vzz_1e21_V_per_m2": -2.94, "asymmetry": 0.0, "Vzz_axis": "along c", "isotope": "121Sb", "quadrupole_coupling_size_MHz": 38.5, "highest_NQR_line_MHz": 11.6}}}, "structure": {"cell": {"a": 4.083, "c": 7.987}, "sites": [["Ca", "1a", 0, 0, 0], ["Pd", "1c", 0.5, 0.5, 0], ["Pd", "1d", 0.5, 0.5, 0.5], ["Pd", "4i", 0, 0.5, 0.2628], ["Sb", "1b", 0, 0, 0.5]], "relaxed_in": "r²SCAN", "starting_structure": "a calculated one from the Alexandria database"}, "ground_state": {"method": "r²SCAN", "program": "our DFT code", "energy_above_hull_meV_per_atom": 35, "magnetic_order": "none"}, "notes_on_the_results": {"notes": ["By Löwdin's projections, Sb's p orbital along the axis of Vzz holds 1.03 electrons, and the two across it 1.00 each on average. These counts move charge from anions to cations, so they compare only between sites with like neighbours, and to about 0.03 electron. In our tests an imbalance of under 0.2 electron followed the gradient poorly.", "The gradient at Pd1, Pd2 and Pd3 is what is left of large parts that cancel. In our repeats of gradients over 0.3 × 10²¹ V/m² that passed our other checks, our DFT code's and VASP's sizes differed by over a quarter at 3 of 36 sites of Pd and 12 of 55 of Pt.", "At Ca, Pd1, Pd2 and Pd3, a coarser mesh of k-points may change the gradient by up to a quarter, or by 0.04 × 10²¹ V/m² where it is small."]}, "run_times": {"this_property": ["Our DFT code, r²SCAN single point with electric field gradients (8 atoms, 2,800 k-points): 15 s on 16 vCPUs (AMD EPYC).", "Our DFT code, r²SCAN single point with electric field gradients (8 atoms, 1,440 k-points): 19 s on 4 vCPUs (AMD EPYC).", "Our DFT code, r²SCAN single point (8 atoms, 648 k-points): 18 s on 4 vCPUs (AMD EPYC).", "Together these used 6.5 vCPU-minutes."]}}